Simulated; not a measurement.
{"formula": "ScHfCo2Al4", "space_group": "Amm2", "property": "a calculation that gave no result", "of": {"calculation": "a core-hole calculation", "settings": {"element": "Hf", "functional": "hse06"}}, "method": {"name": "a core-hole calculation in HSE06, for the crystal as relaxed in r²SCAN", "program": "dft"}, "notes": ["The remaining notes are on the crystal's structure and ground state.", "r²SCAN puts the magnetic metals Cr, Fe and Co too low in energy beside many of their compounds, so one that has been made can seem unstable, most of all where that element is among its competing phases."], "structure": {"cell": {"a": 6.703, "b": 3.953, "c": 9.336}, "sites": [["Sc", "2a", 0, 0, 0], ["Hf", "2b", 0.5, 0, 0.1324], ["Co", "2a", 0, 0, 0.276], ["Co", "2b", 0.5, 0, 0.8557], ["Al", "4c", 0.198, 0, 0.7156], ["Al", "4c", 0.3027, 0, 0.4176]], "relaxed_in": "r²SCAN", "starting_structure": "a calculated one from the Open Quantum Materials Database"}, "ground_state": {"method": "r²SCAN", "program": "dft", "energy_above_hull_meV_per_atom": 33, "magnetic_order": "none"}, "notes_on_the_results": {"notes": ["The DFT code gave no binding energy, since with the hole the supercell's moments or occupations changed by more than it allows for a hole."]}, "run_times": {"this_calculation": ["HSE06 single point (8 atoms, 192 k-points): 53 s on 16 vCPUs (Intel Xeon).", "HSE06 ΔSCF core-level binding energy from a ground state and a spin-polarised core-hole run, with its final state rejected (48 atoms, 32 k-points): 5.5 h on 32 vCPUs (Intel Xeon).", "Together these used 177 vCPU-hours."]}}